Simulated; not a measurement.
{"material": "amorphous La₂Hf₂O₇", "defect": "Ru in place of Hf", "method": "These results are calculated by density functional theory, in the hybrid HSE06 unless a key names another functional. The film is modelled by 6 periodic cells, with no surface, which were chosen from 8 for a low energy and a wide gap. First the learned potential PET-MAD-S 1.6 quenched them from the melt at about 80 K/ps, with springs to keep hot anions from pairing. r²SCAN then aged each by keeping whichever of over 100 local disturbances lowered it, and r²SCAN+rVV10 relaxed it to zero stress. Plain r²SCAN then relaxed its atoms once more. Each site is a random Hf atom of a cell. The film only relaxes about the defect, and isn't melted or annealed with it, so an impurity that was there during growth may be bonded otherwise. Our plane-wave PAW DFT code relaxed each charge at fixed volume and spin, first in r²SCAN (500 eV) from distorted starts and from the neighbouring charges' structures, and then in HSE06 (450 eV) from the best of those, at Γ. Spin–orbit coupling and zero-point motion are left out. Charged cells have Kumagai and Oba's correction, and vertical levels that of Gake et al., both in our own code, with the film's dielectric constants from perturbation theory in r²SCAN, at Γ in one to three of its cells.", "known_error": "In our tests, mostly on vacancies, H and main-group guests in oxides and nitrides, a site's thermodynamic level in HSE06 moved by 0.05 eV in VASP at the same structures (root mean square), by 0.2 in a cell four times as large, and by 0.2 with 60% more starts, which moved a mean of six sites by 0.1. Most hardly moved, and a few by 1 eV or more. Those starts moved HSE06's vertical levels by 0.4 eV, and formation energies in both HSE06 and r²SCAN by 0.2, apart from two sites in Si₃N₄. Where we compared them, HSE06's gaps of such cells lay from about 1.5 eV under measured ones (SiO₂ and AlN) to about 1 over (Nb₂O₅), so whether a level near an edge is in a real film's gap isn't settled.", "check_against_measurements": "In HSE06, eleven vertical levels in amorphous oxides were 0.9 eV from measured absorption, photoemission and detrapping energies (root mean square), which misses our bar of 0.6, though an absorption also has the attraction that these leave out. The error in a change was 1.2 eV, against 2.1 for predicting none. HSE06's thermodynamic levels in two silicate glasses failed against redox potentials in melts: under 80% of pairs were in order, and changes were worse than predicting none. A melt compensates each charge and these cells don't, and the errors follow the defect's charge, by about 1 eV for each unit.", "definitions": "A level is the Fermi level at which two relaxed charges are equal in energy, whatever barrier lies between them. A vertical level keeps the atoms of its first charge, and has no attraction between electron and hole. Each method's edges are its own highest filled and lowest empty levels of the same cell with nothing added. They can be tail states, and they and the film's own traps can lie on the miscoordinated atoms that a fast quench leaves. U is the level at which a charge gains an electron less that at which it loses one. It is given only at sites where every carrier is on or beside the defect, and the spin on the Ru changes in both steps with no bond between anions made or broken, so its mean needn't be the difference of the mean levels. A carrier counts as spread if under about half of it lies in a sphere of 15 atoms' volume. So small a cell can't hold a shallow, hydrogen-like state. A state with no unpaired electron is spin-restricted. Each method has its own state of each charge, which is the lowest that it found, except that one with a spread carrier has to be 0.7 eV lower to count, and one with a carrier trapped elsewhere 0.5 eV. Charges that weren't tried can be lower, as the film itself can trap further carriers. A bond is any contact within 0.45 Å of the covalent radii's sum that no third atom bridges at over 80°. Formation energies have the Fermi level at the method's own valence edge, and exchange atoms with hcp Ru and hcp Hf. They leave out what the glass itself gained, where undoing the defect shows a gain. If the Ru held all the change, its formal valence would be the charge plus 4. An atom's spin or share is that in its Voronoi cell.", "charges_tried": ["+2", "+1", "0", "−1", "−2"], "site": "2 of 6", "place_angstrom": [7.55, 11.41, 9.26], "bonds_of_the_Hf_that_was_there_in_r2scan": "O at 2.02, O at 2.03, O at 2.04, O at 2.06, O at 2.09, O at 2.11 Å", "the_host_cells_atoms_by_number_of_bonds_in_r2scan": {"Hf": {"5": 1, "6": 17, "7": 2}, "La": {"6": 1, "7": 10, "8": 9}, "O": {"3": 13, "4": 55, "5": 2}}, "structure_before_relaxing_made_from_the_r2scan_host": {"lattice_angstrom": [[11.857, -0.414, -0.099], [-0.416, 11.596, -0.217], [-0.102, -0.222, 11.508]], "positions_angstrom": {"Hf1": [1.47, 8.93, 4.31], "Hf2": [2.29, 0.39, 5.08], "Hf3": [8.25, 9.56, 6.83], "Hf4": [4.91, 8.23, 5.99], "Hf5": [11.11, 3.63, 7.07], "Hf6": [2.68, 2.45, 7.59], "Hf7": [8.72, 3.78, 10.34], "Hf8": [5.84, 8.78, 2.05], "Hf9": [3.91, 6.33, 3.32], "Hf10": [2.47, 0.66, 10.66], "Hf11": [2.04, 5.89, 6.21], "Hf12": [1.35, 3.38, 4.1], "Hf13": [3.97, 5.89, 11.33], "Hf14": [1.48, 6.65, 9.42], "Hf15": [10.89, 9.5, 9.53], "Hf16": [10.26, 7.0, 11.41], "Hf17": [7.69, -0.51, 4.3], "Hf18": [4.22, 3.43, 1.7], "Hf19": [9.77, 8.72, 3.21], "La20": [5.21, -0.06, 6.84], "La21": [10.74, 7.18, 7.08], "La22": [10.96, 1.38, 10.07], "La23": [7.7, 6.03, 5.31], "La24": [7.95, 2.4, 7.23], "La25": [4.32, 0.1, 2.28], "La26": [1.73, 8.95, 0.97], "La27": [7.31, 5.66, 1.47], "La28": [10.96, 5.64, 3.89], "La29": [11.07, 0.12, 6.3], "La30": [4.85, 9.31, 10.22], "La31": [5.19, 2.8, 4.82], "La32": [0.51, 0.69, 2.02], "La33": [8.5, 10.74, 0.86], "La34": [9.25, 2.46, 13.62], "La35": [2.11, 9.68, 7.72], "La36": [7.42, 7.18, 9.24], "La37": [0.96, 4.46, 0.63], "La38": [5.74, 2.06, 10.44], "La39": [5.1, 4.9, 7.87], "O40": [9.47, 7.31, 1.72], "O41": [0.18, 6.56, 11.34], "O42": [2.83, 4.45, 7.37], "O43": [2.36, 5.15, 4.14], "O44": [7.68, 3.36, 12.08], "O45": [3.18, 9.29, 5.47], "O46": [6.01, 6.85, 7.01], "O47": [8.44, 7.58, 7.09], "O48": [0.46, 4.56, 5.57], "O49": [6.06, 12.42, 8.31], "O50": [9.37, 10.76, 10.06], "O51": [0.77, 7.41, 5.57], "O52": [10.29, 9.56, 7.52], "O53": [0.75, -0.14, 9.64], "O54": [4.74, 2.51, 7.17], "O55": [2.75, 0.4, 7.08], "O56": [2.85, 7.63, 10.77], "O57": [10.05, 2.2, 6.11], "O58": [8.96, -0.02, 7.62], "O59": [8.43, 0.64, 2.88], "O60": [0.64, 10.4, 5.58], "O61": [9.88, 5.11, 6.14], "O62": [6.47, 9.71, 5.75], "O63": [8.68, 4.9, 3.2], "O64": [0.57, 1.38, 4.38], "O65": [9.73, 7.69, 9.58], "O66": [5.12, 4.34, 0.11], "O67": [0.5, 8.48, 9.04], "O68": [8.51, 1.71, 10.03], "O69": [-0.65, 9.48, 0.07], "O70": [7.18, 9.48, 8.64], "O71": [-0.2, 3.97, 2.82], "O72": [-0.09, 8.36, 3.09], "O73": [9.03, 10.28, 4.98], "O74": [2.38, 5.06, 10.33], "O75": [3.85, 6.52, 5.47], "O76": [6.32, 11.29, 10.86], "O77": [8.59, 5.75, 10.93], "O78": [9.68, 7.43, 4.75], "O79": [12.14, 5.31, 7.94], "O80": [10.36, 10.38, 2.35], "O81": [3.57, -0.82, 9.81], "O82": [5.65, 10.54, 3.06], "O83": [0.52, 2.46, 7.78], "O84": [4.5, 9.31, 7.7], "O85": [6.87, 8.73, 0.28], "O86": [2.62, 2.49, 5.44], "O87": [9.87, 3.48, 8.65], "O88": [2.58, 7.15, 7.83], "O89": [4.27, 9.59, 1.01], "O90": [10.33, 0.79, 12.39], "O91": [1.82, 11.26, 0.56], "O92": [6.94, 0.99, 5.46], "O93": [1.8, 10.71, 3.19], "O94": [10.45, 3.43, 11.41], "O95": [7.0, 3.92, 9.13], "O96": [7.82, 9.27, 2.79], "O97": [5.08, 6.91, 1.48], "O98": [4.06, 1.74, 0.41], "O99": [5.15, 4.68, 3.15], "O100": [6.73, 4.14, 6.11], "O101": [5.57, 7.63, 3.92], "O102": [2.45, 2.71, 2.51], "O103": [5.44, 2.16, 2.59], "O104": [2.64, 7.91, 2.95], "O105": [3.31, 2.07, 9.43], "O106": [3.05, 5.3, 1.53], "O107": [5.27, 6.45, 9.89], "O108": [12.99, 1.82, -0.18], "O109": [3.8, 12.15, 4.46], "Ru110": [7.55, 11.41, 9.26]}}, "gap_in_hse06_ev": 5.18, "gap_in_r2scan_ev": 4.05, "levels": [{"charges": "+2/+1", "above_valence_edge_in_hse06_ev": 0.32, "below_conduction_edge_in_hse06_ev": 4.86, "above_valence_edge_in_r2scan_ev": -0.06}, {"charges": "+1/0", "above_valence_edge_in_hse06_ev": 1.88, "below_conduction_edge_in_hse06_ev": 3.3, "above_valence_edge_in_r2scan_ev": 1.4}, {"charges": "0/−1", "above_valence_edge_in_hse06_ev": 2.52, "below_conduction_edge_in_hse06_ev": 2.66, "above_valence_edge_in_r2scan_ev": 1.91}, {"charges": "−1/−2", "above_valence_edge_in_hse06_ev": 3.11, "below_conduction_edge_in_hse06_ev": 2.08, "above_valence_edge_in_r2scan_ev": 2.35}], "vertical_levels": [{"from_charge": "+2", "to_charge": "+1", "above_valence_edge_in_hse06_ev": 1.3, "below_conduction_edge_in_hse06_ev": 3.88}, {"from_charge": "+1", "to_charge": "0", "above_valence_edge_in_hse06_ev": 2.81, "below_conduction_edge_in_hse06_ev": 2.37}, {"from_charge": "0", "to_charge": "+1", "above_valence_edge_in_hse06_ev": 0.88, "below_conduction_edge_in_hse06_ev": 4.3}, {"from_charge": "0", "to_charge": "−1", "above_valence_edge_in_hse06_ev": 3.54, "below_conduction_edge_in_hse06_ev": 1.65}, {"from_charge": "−1", "to_charge": "0", "above_valence_edge_in_hse06_ev": 1.5, "below_conduction_edge_in_hse06_ev": 3.68}, {"from_charge": "−1", "to_charge": "−2", "above_valence_edge_in_hse06_ev": 4.07, "below_conduction_edge_in_hse06_ev": 1.11}, {"from_charge": "−2", "to_charge": "−1", "above_valence_edge_in_hse06_ev": 2.11, "below_conduction_edge_in_hse06_ev": 3.07}], "u_by_charge_in_hse06_ev": {"+1": 1.56, "0": 0.64, "−1": 0.58}, "states_in_hse06": [{"charge": "+2", "unpaired_electrons": 2, "carriers": "on or beside the defect", "lowest_of_the_charges_tried_at_fermi_levels": "below 0.32 eV", "formation_energy_in_r2scan_ev": 5.98, "correction_included_in_hse06_ev": 0.09, "bonds_of_the_added_Ru": "O at 1.79, O at 1.81, O at 1.89, O at 1.93, O at 1.97, O at 1.99 Å", "atoms_with_most_spin": [{"atom": "Ru110", "spin": 1.29}, {"atom": "O76", "spin": 0.16, "from_the_added_atom_angstrom": 1.8, "bonds": "Ru at 1.79, La at 2.63, La at 2.67 Å"}, {"atom": "O49", "spin": 0.13, "from_the_added_atom_angstrom": 1.9, "bonds": "Ru at 1.89, La at 2.35, La at 2.40, La at 2.62 Å"}, {"atom": "O50", "spin": 0.11, "from_the_added_atom_angstrom": 2.0, "bonds": "Ru at 1.99, Hf at 2.10, La at 2.48, La at 2.55 Å"}], "other_minima": [{"uncorrected_energy_over_this_in_hse06_ev": -0.22, "unpaired_electrons": 4, "carriers": "some trapped elsewhere in the film"}], "unpaired_electrons_tried_in_either_method": [0, 2, 4], "starts": {"HSE06": 2, "r²SCAN": 16}, "largest_force_ev_per_angstrom": 0.01, "relaxed_positions_of_atoms_that_moved_over_0.15_angstrom": {"La38": [5.39, 2.21, 10.07], "O49": [6.14, 12.31, 8.39], "O54": [4.78, 2.46, 7.43], "O58": [8.93, 0.05, 7.83], "O70": [7.2, 9.68, 8.68], "O73": [8.97, 10.44, 5.09], "O76": [6.56, 11.15, 10.71], "O105": [3.1, 2.11, 9.49]}}, {"charge": "+1", "unpaired_electrons": 3, "carriers": "on or beside the defect", "lowest_of_the_charges_tried_at_fermi_levels": "above 0.32 eV and below 1.88 eV", "formation_energy_in_r2scan_ev": 5.92, "correction_included_in_hse06_ev": -0.02, "bonds_of_the_added_Ru": "O at 1.88, O at 1.90, O at 1.90, O at 1.96, O at 1.98, O at 1.99 Å", "atoms_with_most_spin": [{"atom": "Ru110", "spin": 2.0}, {"atom": "O76", "spin": 0.28, "from_the_added_atom_angstrom": 1.9, "bonds": "Ru at 1.88, La at 2.62, La at 2.63, La at 2.72 Å"}, {"atom": "O68", "spin": 0.18, "from_the_added_atom_angstrom": 1.9, "bonds": "Ru at 1.90, Hf at 2.18, La at 2.48, La at 2.87, La at 2.95 Å"}, {"atom": "O49", "spin": 0.12, "from_the_added_atom_angstrom": 1.9, "bonds": "Ru at 1.90, La at 2.33, La at 2.42, La at 2.58 Å"}], "unpaired_electrons_tried_in_either_method": [1, 3], "starts": {"HSE06": 1, "r²SCAN": 10}, "largest_force_ev_per_angstrom": 0.024, "relaxed_positions_of_atoms_that_moved_over_0.15_angstrom": {"O49": [6.13, 12.28, 8.35], "O58": [8.98, 0.06, 7.78], "O70": [7.18, 9.64, 8.69], "O73": [8.99, 10.43, 5.07], "O76": [6.45, 11.31, 10.77]}}, {"charge": "0", "unpaired_electrons": 2, "carriers": "on or beside the defect", "lowest_of_the_charges_tried_at_fermi_levels": "above 1.88 eV and below 2.52 eV", "formation_energy_in_r2scan_ev": 7.32, "bonds_of_the_added_Ru": "O at 1.90, O at 1.95, O at 1.96, O at 2.02, O at 2.03, O at 2.07 Å", "atoms_with_most_spin": [{"atom": "Ru110", "spin": 1.46}, {"atom": "O68", "spin": 0.19, "from_the_added_atom_angstrom": 1.9, "bonds": "Ru at 1.90, Hf at 2.17, La at 2.48, La at 2.75, La at 2.93 Å"}, {"atom": "O70", "spin": 0.13, "from_the_added_atom_angstrom": 2.0, "bonds": "Ru at 1.96, Hf at 2.12, La at 2.42, La at 2.76 Å"}], "unpaired_electrons_tried_in_either_method": [0, 2, 4], "starts": {"HSE06": 1, "r²SCAN": 9}, "largest_force_ev_per_angstrom": 0.02, "relaxed_positions_of_atoms_that_moved_over_0.15_angstrom": {"La33": [8.39, 10.83, 0.77], "O58": [9.04, 0.06, 7.78], "O70": [7.2, 9.63, 8.71], "O73": [8.99, 10.42, 5.07]}}, {"charge": "−1", "unpaired_electrons": 1, "carriers": "on or beside the defect", "lowest_of_the_charges_tried_at_fermi_levels": "above 2.52 eV and below 3.11 eV", "formation_energy_in_r2scan_ev": 9.23, "correction_included_in_hse06_ev": 0.15, "bonds_of_the_added_Ru": "O at 1.96, O at 1.99, O at 2.04, O at 2.08, O at 2.09, O at 2.13 Å", "atoms_with_most_spin": [{"atom": "Ru110", "spin": 0.79}], "unpaired_electrons_tried_in_either_method": [1, 3, 5], "starts": {"HSE06": 1, "r²SCAN": 10}, "largest_force_ev_per_angstrom": 0.017, "relaxed_positions_of_atoms_that_moved_over_0.15_angstrom": {"Hf3": [8.23, 9.7, 6.97], "La30": [4.96, 9.51, 10.2], "La33": [8.35, 10.85, 0.76], "La38": [5.84, 1.96, 10.53], "O49": [6.07, 12.26, 8.39], "O58": [9.11, 0.09, 7.77], "O73": [8.99, 10.38, 5.09], "O76": [6.27, 11.38, 10.99]}}, {"charge": "−2", "unpaired_electrons": 0, "carriers": "on or beside the defect", "lowest_of_the_charges_tried_at_fermi_levels": "above 3.11 eV", "formation_energy_in_r2scan_ev": 11.58, "correction_included_in_hse06_ev": 0.46, "bonds_of_the_added_Ru": "O at 2.05, O at 2.06, O at 2.10, O at 2.12, O at 2.13, O at 2.17 Å", "unpaired_electrons_tried_in_either_method": [0, 2, 4], "starts": {"HSE06": 1, "r²SCAN": 10}, "largest_force_ev_per_angstrom": 0.006, "relaxed_positions_of_atoms_that_moved_over_0.15_angstrom": {"Hf3": [8.21, 9.74, 7.08], "Hf19": [9.77, 8.66, 3.06], "La22": [10.78, 1.23, 10.08], "La24": [7.96, 2.3, 7.37], "La30": [5.01, 9.5, 10.21], "La33": [8.31, 10.84, 0.75], "La38": [5.87, 1.95, 10.52], "O41": [0.19, 6.42, 11.24], "O50": [9.38, 10.59, 10.15], "O58": [9.18, 0.14, 7.84], "O69": [-0.53, 9.33, 0.05], "O70": [7.16, 9.39, 8.83], "O73": [8.97, 10.41, 5.15], "O76": [6.25, 11.38, 11.03]}}]}